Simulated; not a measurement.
{"subject": "Diffusion of F along the Σ5 (310)[001] symmetric tilt boundary of Ag (fcc)", "series": ["Solutes and the host's own atoms diffusing along the Σ5 (310)[001] symmetric tilt boundary of Ag (fcc), in which the moving element changes", "Diffusion of F along grain boundaries of Ag (fcc), in which the boundary changes", "Diffusion of F along the Σ5 (310)[001] symmetric tilt boundary of metals, in which the host changes"], "method": "Plane-wave PAW r²SCAN, at a cutoff of 570 eV, with no spin–orbit coupling, zero-point energy, tunnelling or entropy. The periodic cell has 160 sites and one defect, 10.5 Å from its images. Its size is fixed, as are the atoms at its second boundary, 13.4 Å away. The perfect crystal's cell has 108 sites, and meshes that are about as dense. A learned potential proposed the defect's forms and the hops between them, some of several atoms at once, within about 4.5 Å of the boundary. An optimiser of ours then relaxed on r²SCAN's forces the forms that might be lowest, and the forms and saddles of the lowest routes, aiming at 0.03 eV/Å, on 4 k-points and with a Gaussian smearing of 0.25 eV. Those runs had no spin. It passed by those of the host's hops that the potential, corrected by the case's DFT results, put about 0.3 eV or more under their route's top. Hops in which atoms pass from site to site in a ring round the cell were left out. Each relaxed hop was traced from end to end, in steps that move no atom by more than about 1 Å, so a short one may have no points but its ends and its top. No frequencies were calculated. Each energy is a single point on 19 k-points, with a search for lower electronic states, extrapolated from a smearing of 0.15 eV. There the program solves a few k-points and interpolates to the rest, and the search's trials take a coarser mesh. The other methods are such single points on r²SCAN's deciding structures, on 19 k-points, scaled to their own volume of Ag: PBEsol (510 eV, lengths × 0.9869) and RPBE (510 eV, lengths × 1.0255). Lengths, charges and moments are r²SCAN's. A route is a chain of hops that carries F on without end, at least partly along the named direction, and its migration barrier is its highest point over that defect's lowest form. A guest and its vacancy or extra atom travel together, within about half the cell's width, so routes on which they part are left out. Each activation energy counts from the lowest state in its own cell, so where the boundary binds the mover it can have a higher one than the crystal and still carry more. An activation energy adds the cost of forming that defect from the lowest state of F in the same cell, with the host's atoms taken from or given to the perfect crystal.", "known_errors": "In random cases without a gap, a second search, twice as hard and on another potential, changed the easiest direction's value by 0.03 eV on average (2% of the mean value), and by over 0.1 eV in 4 of 32, and the other direction's by 0.02 eV on average (1% of the mean value), and by over 0.1 eV in 3 of 32. In tests, mostly of metals' grain boundaries, a new search in a cell of about twice the area changed the easiest direction's value by 0.15 eV on average (8% of the mean value), and by over 0.1 eV in 7 of 12, and the other direction's by 0.13 eV on average (6% of the mean value), and by over 0.1 eV in 3 of 11. One ordered boundary or interface at 0 K isn't a real one, which is more disordered and has many routes.", "lab_check": "This sort missed its lab check, of activation energies in metals. Differences between guests in one metal were off by 0.41 eV, or 148% of their measured size. Differences between metals' self-diffusion were off by 0.50 eV, or 54% of their measured size. Most guests' measurements are of the triple product, which includes segregation, and were compared with the route's top over the guest in the perfect crystal. The median of three of our higher-energy boundaries stood for a polycrystal. Each was taken in its easiest direction, though a real polycrystal needs the harder ones too.", "clean_boundary": {"method": "r²SCAN", "crystal": "fcc", "sigma": 5, "disorientation_deg": 36.87, "energy_J_m2": 0.552, "excess_volume_A": 0.39, "work_of_separation_J_m2": 1.64, "roomiest_hole_radius_A": 2.33, "roomiest_hole_radius_in_the_bulk_A": 2.05, "repeat_in_coincidence_cells": 1, "found_by": "A search of 2,665 trials on interatomic potentials, ranked by the learned PET-MAD, varied the grains' slide, the boundary's number of atoms and its repeat, at the crystal's composition. r²SCAN relaxed the lowest candidates, and this is the lowest of those that ended soundly, or the simplest that ties with it."}, "in_the_perfect_crystal": [{"defect": "F on a site", "searched": {"PET-MAD": {"starts": 5, "forms": 1}, "r²SCAN": {"forms": 1}}, "forms": [{"form": "A", "F": {"neighbours_A": {"Ag": [2.53, 2.56, 2.72, 2.73, 2.75, 2.88, 2.96, 3.08, 3.1, 3.11, 3.25, 3.28]}, "next_atom_beyond_those_A": 3.72, "Voronoi_volume_A3": 16.9, "from_the_nearest_Ag_site_A": 0.44, "Bader_charge_e": -0.76}, "over_the_lowest_form_eV": {"r²SCAN": 0.0}}], "lowest_form_over_the_lowest_state_of_F_here_eV": {"r²SCAN": 0.0, "PBEsol": 0.0, "RPBE": 0.0}}, {"defect": "F in place of Ag, with one Ag vacancy", "searched": {"PET-MAD": {"starts": 22, "forms": 8, "paths": 63}, "r²SCAN": {"forms": 1, "paths": 1, "further_tops_looked_at": 1}}, "forms": [{"form": "A", "F": {"neighbours_A": {"Ag": [2.44, 2.44, 2.46, 2.46]}, "next_atom_beyond_those_A": 3.22, "Voronoi_volume_A3": 20.1, "from_the_nearest_Ag_site_A": 1.45, "Bader_charge_e": -0.76}, "emptiest_Ag_site_before_it_was_emptied": {"neighbours_A": {"Ag": [2.9, 2.9, 2.9, 2.9, 2.9, 2.9, 2.9, 2.9, 2.9, 2.9, 2.9, 2.9]}, "next_atom_beyond_those_A": 4.11, "Voronoi_volume_A3": 17.3}, "nearest_atom_to_that_site_now_A": 1.46, "F_to_that_A": 1.46, "over_the_lowest_form_eV": {"r²SCAN": 0.0}}], "lowest_form_over_the_lowest_state_of_F_here_eV": {"r²SCAN": 0.54, "PBEsol": 0.67, "RPBE": 0.36}, "main_hops": [{"hop": 1, "between_forms": ["A", "A"], "atoms_that_move_A": [["Ag", 2.8], ["F", 1.42]], "F_at_the_top": {"neighbours_A": {"Ag": [2.36, 2.58, 2.6, 2.75, 2.78, 2.84, 2.86, 2.9, 3.08]}, "next_atom_beyond_those_A": 3.22, "Voronoi_volume_A3": 16.1, "Bader_charge_e": -0.76}, "top_over_its_two_ends_eV": {"r²SCAN": [0.61, 0.61]}, "top_over_the_lowest_form_eV": {"r²SCAN": 0.61}}], "lowest_route_in_any_direction": {"hops_in_a_repeat": 2, "repeat_A": 2.9, "highest_hop": 1, "migration_barrier_eV": {"r²SCAN": 0.61, "PBEsol": 0.71, "RPBE": 0.57}}}, {"defect": "F as an interstitial", "searched": {"PET-MAD": {"starts": 23, "forms": 2, "paths": 8}, "r²SCAN": {"forms": 2, "paths": 1}}, "forms": [{"form": "A", "F": {"neighbours_A": {"Ag": [2.32, 2.32, 2.32, 2.33, 2.33, 2.33]}, "next_atom_beyond_those_A": 3.55, "Voronoi_volume_A3": 12.4, "Bader_charge_e": -0.77}, "over_the_lowest_form_eV": {"r²SCAN": 0.0}}, {"form": "B", "F": {"neighbours_A": {"Ag": [2.19, 2.19, 2.19, 2.19]}, "next_atom_beyond_those_A": 3.41, "Voronoi_volume_A3": 14.5, "Bader_charge_e": -0.75}, "over_the_lowest_form_eV": {"r²SCAN": 0.19}}], "lowest_form_over_the_lowest_state_of_F_here_eV": {"r²SCAN": 0.44, "PBEsol": 0.65, "RPBE": 0.46}, "main_hops": [{"hop": 1, "between_forms": ["A", "B"], "atoms_that_move_A": [["F", 1.78]], "F_at_the_top": {"neighbours_A": {"Ag": [2.16, 2.17, 2.17]}, "next_atom_beyond_those_A": 2.52, "Voronoi_volume_A3": 13.6, "Bader_charge_e": -0.75}, "top_over_its_two_ends_eV": {"r²SCAN": [0.3, 0.11]}, "top_over_the_lowest_form_eV": {"r²SCAN": 0.3}}], "lowest_route_in_any_direction": {"hops_in_a_repeat": 2, "repeat_A": 2.9, "highest_hop": 1, "migration_barrier_eV": {"r²SCAN": 0.3, "PBEsol": 0.31, "RPBE": 0.22}}}], "at_the_boundary": [{"defect": "F on a site", "searched": {"PET-MAD": {"starts": 24, "forms": 10}, "r²SCAN": {"forms": 2}}, "forms": [{"form": "A", "F": {"height_A": 1.05, "neighbours_A": {"Ag": [2.33, 2.39, 2.44, 2.46]}, "next_atom_beyond_those_A": 2.99, "Voronoi_volume_A3": 18.0, "from_the_nearest_Ag_site_A": 1.01, "Bader_charge_e": -0.76}, "over_the_lowest_form_eV": {"r²SCAN": 0.0}}], "lowest_form_over_the_lowest_state_of_F_here_eV": {"r²SCAN": 0.13, "PBEsol": 0.14, "RPBE": 0.0}}, {"defect": "F in place of Ag, with one Ag vacancy", "searched": {"PET-MAD": {"starts": 173, "forms": 160, "paths": 702}, "r²SCAN": {"forms": 16, "paths": 10, "further_tops_looked_at": 30}}, "forms": [{"form": "A", "F": {"height_A": 0.86, "neighbours_A": {"Ag": [2.34, 2.37, 2.37, 2.47]}, "next_atom_beyond_those_A": 3.07, "Voronoi_volume_A3": 18.3, "from_the_nearest_Ag_site_A": 1.45, "Bader_charge_e": -0.76}, "emptiest_Ag_site_before_it_was_emptied": {"height_A": 1.32, "neighbours_A": {"Ag": [2.65, 2.78, 2.81, 2.81, 2.81, 2.9, 2.9, 2.91, 3.03, 3.03]}, "next_atom_beyond_those_A": 3.94, "Voronoi_volume_A3": 18.1}, "nearest_atom_to_that_site_now_A": 2.32, "F_to_that_A": 2.78, "over_the_lowest_form_eV": {"r²SCAN": 0.0}}, {"form": "B", "F": {"height_A": 0.46, "neighbours_A": {"Ag": [2.28, 2.38, 2.38]}, "next_atom_beyond_those_A": 2.9, "Voronoi_volume_A3": 18.8, "from_the_nearest_Ag_site_A": 1.11, "Bader_charge_e": -0.76}, "emptiest_Ag_site_before_it_was_emptied": {"height_A": 1.32, "neighbours_A": {"Ag": [2.65, 2.78, 2.81, 2.81, 2.81, 2.9, 2.9, 2.91, 3.03, 3.03]}, "next_atom_beyond_those_A": 3.94, "Voronoi_volume_A3": 18.1}, "nearest_atom_to_that_site_now_A": 1.8, "F_to_that_A": 1.8, "over_the_lowest_form_eV": {"r²SCAN": 0.03}}, {"form": "C", "F": {"height_A": 1.06, "neighbours_A": {"Ag": [2.33, 2.39, 2.41, 2.48]}, "next_atom_beyond_those_A": 2.96, "Voronoi_volume_A3": 17.8, "from_the_nearest_Ag_site_A": 1.03, "Bader_charge_e": -0.76}, "emptiest_Ag_site_before_it_was_emptied": {"height_A": 1.32, "neighbours_A": {"Ag": [2.65, 2.78, 2.81, 2.81, 2.81, 2.9, 2.9, 2.91, 3.03, 3.03]}, "next_atom_beyond_those_A": 3.94, "Voronoi_volume_A3": 18.1}, "nearest_atom_to_that_site_now_A": 2.25, "F_to_that_A": 4.97, "over_the_lowest_form_eV": {"r²SCAN": 0.05}}, {"form": "D", "F": {"height_A": 1.2, "neighbours_A": {"Ag": [2.44, 2.52, 2.52, 2.65, 2.73, 2.78]}, "next_atom_beyond_those_A": 3.57, "Voronoi_volume_A3": 19.2, "from_the_nearest_Ag_site_A": 1.18, "Bader_charge_e": -0.77}, "emptiest_Ag_site_before_it_was_emptied": {"height_A": 2.43, "neighbours_A": {"Ag": [2.77, 2.78, 2.89, 2.89, 2.9, 2.9, 2.92, 2.92, 2.93, 2.93, 3.27, 3.27]}, "next_atom_beyond_those_A": 4.09, "Voronoi_volume_A3": 17.9}, "nearest_atom_to_that_site_now_A": 1.85, "F_to_that_A": 1.85, "over_the_lowest_form_eV": {"r²SCAN": 0.11}}, {"form": "E", "F": {"height_A": 0.02, "neighbours_A": {"Ag": [2.53, 2.54, 2.62, 2.62, 2.63, 2.65, 2.79, 2.87]}, "next_atom_beyond_those_A": 3.4, "Voronoi_volume_A3": 16.0, "from_the_nearest_Ag_site_A": 0.5, "Bader_charge_e": -0.76}, "emptiest_Ag_site_before_it_was_emptied": {"height_A": 1.32, "neighbours_A": {"Ag": [2.65, 2.78, 2.81, 2.81, 2.81, 2.9, 2.9, 2.91, 3.03, 3.03]}, "next_atom_beyond_those_A": 3.94, "Voronoi_volume_A3": 18.1}, "nearest_atom_to_that_site_now_A": 2.04, "F_to_that_A": 4.6, "over_the_lowest_form_eV": {"r²SCAN": 0.31}}, {"form": "F", "F": {"height_A": 0.99, "neighbours_A": {"Ag": [2.49, 2.5, 2.51, 2.62, 2.63]}, "next_atom_beyond_those_A": 3.28, "Voronoi_volume_A3": 19.5, "from_the_nearest_Ag_site_A": 1.44, "Bader_charge_e": -0.76}, "emptiest_Ag_site_before_it_was_emptied": {"height_A": 0.0, "neighbours_A": {"Ag": [2.77, 2.77, 2.8, 2.8, 2.8, 2.8, 2.91, 2.91, 2.95, 2.95]}, "next_atom_beyond_those_A": 3.98, "Voronoi_volume_A3": 17.5}, "nearest_atom_to_that_site_now_A": 1.52, "F_to_that_A": 1.52, "over_the_lowest_form_eV": {"r²SCAN": 0.46}}], "lowest_form_over_the_lowest_state_of_F_here_eV": {"r²SCAN": 0.65, "PBEsol": 0.72, "RPBE": 0.37}, "main_hops": [{"hop": 1, "between_forms": ["C", "D"], "atoms_that_move_A": [["Ag", 2.59], ["Ag", 2.54], ["F", 1.08]], "F_at_the_top": {"height_A": 1.06, "neighbours_A": {"Ag": [2.33, 2.41, 2.41, 2.43]}, "next_atom_beyond_those_A": 2.86, "Voronoi_volume_A3": 17.7, "Bader_charge_e": -0.76}, "top_over_its_two_ends_eV": {"r²SCAN": [0.32, 0.26]}, "top_over_the_lowest_form_eV": {"r²SCAN": 0.37}}, {"hop": 2, "between_forms": ["one that isn't listed", "one that isn't listed"], "atoms_that_move_A": [["F", 2.09], ["Ag", 2.02], ["Ag", 0.93]], "F_at_the_top": {"height_A": 1.93, "neighbours_A": {"Ag": [2.32, 2.46, 2.46, 2.55, 2.71, 2.87]}, "next_atom_beyond_those_A": 3.05, "Voronoi_volume_A3": 15.7, "Bader_charge_e": -0.76}, "top_over_the_lowest_form_eV": {"r²SCAN": 0.51}}, {"hop": 3, "between_forms": ["one that isn't listed", "F"], "atoms_that_move_A": [["Ag", 2.39], ["Ag", 2.17], ["F", 2.06], ["Ag", 1.4]], "F_at_the_top": {"height_A": 1.33, "neighbours_A": {"Ag": [2.37, 2.37, 2.45, 2.45]}, "next_atom_beyond_those_A": 2.9, "Voronoi_volume_A3": 18.1, "Bader_charge_e": -0.76}, "top_over_the_lowest_form_eV": {"r²SCAN": 0.52}}, {"hop": 4, "between_forms": ["E", "F"], "atoms_that_move_A": [["Ag", 2.16], ["F", 1.93]], "F_at_the_top": {"height_A": 0.74, "neighbours_A": {"Ag": [2.36, 2.37, 2.42]}, "next_atom_beyond_those_A": 2.97, "Voronoi_volume_A3": 17.8, "Bader_charge_e": -0.76}, "top_over_its_two_ends_eV": {"r²SCAN": [0.23, 0.08]}, "top_over_the_lowest_form_eV": {"r²SCAN": 0.53}}], "lowest_route_along_[001]": {"hops_in_a_repeat": 5, "repeat_A": {"[001]": 4.11, "[1-30]": 0.0}, "highest_hop": 1, "migration_barrier_eV": {"r²SCAN": 0.37, "PBEsol": 0.45, "RPBE": 0.35}}, "lowest_route_along_[1-30]": {"hops_in_a_repeat": 9, "repeat_A": {"[001]": 0.0, "[1-30]": 6.49}, "highest_hop": 4, "migration_barrier_eV": {"r²SCAN": 0.53, "PBEsol": 0.59, "RPBE": 0.48}}}, {"defect": "F as an interstitial", "searched": {"PET-MAD": {"starts": 66, "forms": 15, "paths": 53}, "r²SCAN": {"forms": 4, "paths": 4, "further_tops_looked_at": 3}}, "forms": [{"form": "A", "F": {"height_A": 0.02, "neighbours_A": {"Ag": [2.37, 2.53, 2.54, 2.54, 2.55, 2.58, 2.6]}, "next_atom_beyond_those_A": 3.2, "Voronoi_volume_A3": 14.2, "Bader_charge_e": -0.76}, "over_the_lowest_form_eV": {"r²SCAN": 0.0}}, {"form": "B", "F": {"height_A": 1.51, "neighbours_A": {"Ag": [2.26, 2.36, 2.44, 2.46, 2.55]}, "next_atom_beyond_those_A": 2.96, "Voronoi_volume_A3": 14.5, "Bader_charge_e": -0.76}, "over_the_lowest_form_eV": {"r²SCAN": 0.17}}, {"form": "C", "F": {"height_A": 0.04, "neighbours_A": {"Ag": [2.36, 2.38, 2.38, 2.43, 2.44, 2.61, 2.67]}, "next_atom_beyond_those_A": 3.85, "Voronoi_volume_A3": 13.6, "Bader_charge_e": -0.77}, "over_the_lowest_form_eV": {"r²SCAN": 0.25}}, {"form": "D", "F": {"height_A": 0.05, "neighbours_A": {"Ag": [2.3, 2.39, 2.4, 2.52, 2.58]}, "next_atom_beyond_those_A": 3.19, "Voronoi_volume_A3": 16.4, "Bader_charge_e": -0.76}, "host_atoms_well_off_their_sites": 1, "over_the_lowest_form_eV": {"r²SCAN": 0.27}}], "lowest_form_over_the_lowest_state_of_F_here_eV": {"r²SCAN": 0.0, "PBEsol": 0.0, "RPBE": 0.03}, "main_hops": [{"hop": 1, "between_forms": ["B", "D"], "atoms_that_move_A": [["F", 1.73], ["Ag", 1.49]], "F_at_the_top": {"height_A": 0.9, "neighbours_A": {"Ag": [2.25, 2.35, 2.56, 2.56, 2.64, 2.64]}, "next_atom_beyond_those_A": 3.01, "Voronoi_volume_A3": 15.4, "Bader_charge_e": -0.76}, "top_over_its_two_ends_eV": {"r²SCAN": [0.16, 0.06]}, "top_over_the_lowest_form_eV": {"r²SCAN": 0.33}}, {"hop": 2, "between_forms": ["B", "C"], "atoms_that_move_A": [["F", 2.56]], "F_at_the_top": {"height_A": 0.79, "neighbours_A": {"Ag": [2.2, 2.27, 2.3]}, "next_atom_beyond_those_A": 2.57, "Voronoi_volume_A3": 15.3, "Bader_charge_e": -0.76}, "top_over_its_two_ends_eV": {"r²SCAN": [0.17, 0.09]}, "top_over_the_lowest_form_eV": {"r²SCAN": 0.34}}, {"hop": 3, "between_forms": ["A", "C"], "atoms_that_move_A": [["F", 2.84]], "F_at_the_top": {"height_A": 0.78, "neighbours_A": {"Ag": [2.21, 2.26, 2.32]}, "next_atom_beyond_those_A": 2.63, "Voronoi_volume_A3": 15.4, "Bader_charge_e": -0.76}, "top_over_its_two_ends_eV": {"r²SCAN": [0.35, 0.1]}, "top_over_the_lowest_form_eV": {"r²SCAN": 0.35}}, {"hop": 4, "between_forms": ["A", "D"], "atoms_that_move_A": [["F", 3.42], ["Ag", 1.24]], "F_at_the_top": {"height_A": 0.0, "neighbours_A": {"Ag": [2.21, 2.21, 2.35, 2.36]}, "next_atom_beyond_those_A": 2.8, "Voronoi_volume_A3": 14.9, "Bader_charge_e": -0.76}, "top_over_its_two_ends_eV": {"r²SCAN": [0.67, 0.4]}, "top_over_the_lowest_form_eV": {"r²SCAN": 0.67}}], "lowest_route_along_[001]": {"hops_in_a_repeat": 2, "repeat_A": {"[001]": 4.11, "[1-30]": 0.0}, "highest_hop": 2, "migration_barrier_eV": {"r²SCAN": 0.34, "PBEsol": 0.42, "RPBE": 0.24}}, "lowest_route_along_[1-30]": {"hops_in_a_repeat": 4, "repeat_A": {"[001]": 4.11, "[1-30]": 6.49}, "highest_hop": 4, "migration_barrier_eV": {"r²SCAN": 0.67, "PBEsol": 0.8, "RPBE": 0.54}}}], "result": {"in the perfect crystal": {"carried_in_r²SCAN_by": "F as an interstitial", "activation_energy_eV": {"r²SCAN": 0.74, "PBEsol": 0.97, "RPBE": 0.68}}, "along [001]": {"carried_in_r²SCAN_by": "F as an interstitial", "activation_energy_eV": {"r²SCAN": 0.34, "PBEsol": 0.42, "RPBE": 0.27}}, "along [1-30]": {"carried_in_r²SCAN_by": "F as an interstitial", "activation_energy_eV": {"r²SCAN": 0.67, "PBEsol": 0.8, "RPBE": 0.57}}, "segregation_energy_eV_negative_if_bound": {"r²SCAN": -0.7, "PBEsol": -0.75, "RPBE": -0.56}, "easiest_top_over_the_lowest_state_in_the_perfect_crystal_eV": {"r²SCAN": -0.36, "PBEsol": -0.33, "RPBE": -0.29}, "easiest_direction_less_the_perfect_crystal_eV": {"r²SCAN": -0.4, "PBEsol": -0.55, "RPBE": -0.41}, "agreement": "The methods agree on the sign. In r²SCAN, PBEsol and RPBE the activation energy is lower along the boundary. They span 0.15 eV, or 27% of the largest.", "with_the_segregation_energy_counted": {"about": "That difference plus the segregation energy is the change in the activation energy of the flux of F, while it's dilute and in equilibrium with the perfect crystal. A strongly bound one soon fills its sites, and then gains less.", "easiest_direction_less_the_perfect_crystal_eV": {"r²SCAN": -1.1, "PBEsol": -1.3, "RPBE": -0.97}, "agreement": "The methods agree on the sign. In r²SCAN, PBEsol and RPBE that flux has a lower activation energy along the boundary. They span 0.33 eV, or 25% of the largest."}, "log10_rates": {"about": "The common logarithm of (kT/h) exp(−E/kT), per second, with that activation energy as E. The prefactor is assumed, and entropies and correlation are left out, so it may be off by a few powers of ten.", "at_100_C": {"easiest direction": {"r²SCAN": 8.3, "PBEsol": 7.2, "RPBE": 9.2, "spread": 2.0}, "perfect crystal": {"r²SCAN": 2.9, "PBEsol": -0.2, "RPBE": 3.7, "spread": 3.9}}, "at_400_C": {"easiest direction": {"r²SCAN": 10.6, "PBEsol": 10.0, "RPBE": 11.1, "spread": 1.1}, "perfect crystal": {"r²SCAN": 7.6, "PBEsol": 5.9, "RPBE": 8.1, "spread": 2.2}}}}, "structures": {"of": "F as an interstitial, at the boundary, relaxed in r²SCAN", "cell_A": [[8.2101, 6.4907, 0.0], [-8.2101, 6.4907, 0.0], [0.0, 0.0, 26.7494]], "boundary_at_z_A": 13.37, "symbols": "Ag Ag Ag Ag Ag Ag Ag Ag Ag Ag Ag Ag Ag Ag Ag Ag Ag Ag Ag Ag Ag Ag Ag Ag Ag Ag Ag Ag Ag Ag Ag Ag Ag Ag Ag Ag Ag Ag Ag Ag Ag Ag Ag Ag Ag Ag Ag Ag Ag Ag Ag Ag Ag Ag Ag Ag Ag Ag Ag Ag Ag Ag Ag Ag Ag Ag Ag Ag Ag Ag Ag Ag Ag Ag Ag Ag Ag Ag Ag Ag Ag Ag Ag Ag Ag Ag Ag Ag Ag Ag Ag Ag Ag Ag Ag Ag Ag Ag Ag Ag Ag Ag Ag Ag Ag Ag Ag Ag Ag Ag Ag Ag Ag Ag Ag Ag Ag Ag Ag Ag Ag Ag Ag Ag Ag Ag Ag Ag Ag Ag Ag Ag Ag Ag Ag Ag Ag Ag Ag Ag Ag Ag Ag Ag Ag Ag Ag Ag Ag Ag Ag Ag Ag Ag Ag Ag Ag Ag Ag Ag F", "lowest_form_A": [[-3.08, 10.75, 0.0], [-1.03, 8.63, 0.0], [-3.08, 6.84, 1.32], [-1.03, 11.35, 1.8], [-1.03, 11.35, 24.95], [-3.08, 6.84, 25.42], [1.03, 4.26, 0.0], [3.08, 2.14, 0.0], [1.03, 0.36, 1.32], [3.08, 4.86, 1.8], [3.08, 4.86, 24.95], [1.03, 0.36, 25.42], [1.03, 10.75, 0.0], [3.08, 8.63, 0.0], [1.03, 6.84, 1.32], [3.08, 11.35, 1.8], [3.08, 11.35, 24.95], [1.03, 6.84, 25.42], [5.13, 10.75, 0.0], [7.18, 8.63, 0.0], [5.13, 6.84, 1.32], [7.18, 11.35, 1.8], [7.18, 11.35, 24.95], [5.13, 6.84, 25.42], [-3.08, 9.4, 2.42], [-1.03, 7.5, 3.12], [-3.08, 11.98, 3.78], [-1.02, 10.06, 4.4], [-3.08, 8.12, 5.04], [-1.03, 12.65, 5.71], [-3.08, 10.71, 6.36], [-1.02, 8.76, 6.99], [-3.08, 6.82, 7.63], [-1.03, 11.36, 8.31], [-3.08, 9.41, 8.93], [-1.04, 7.48, 9.57], [-3.08, 11.98, 10.25], [-1.02, 10.06, 10.91], [-3.08, 8.2, 11.54], [-1.01, 12.59, 12.04], [-0.99, 8.78, 13.37], [-3.08, 10.83, 13.37], [-1.01, 12.59, 14.7], [-3.08, 8.19, 15.2], [-1.02, 10.06, 15.84], [-3.08, 11.97, 16.5], [-1.04, 7.48, 17.18], [-3.08, 9.41, 17.81], [-1.03, 11.35, 18.44], [-3.08, 6.81, 19.11], [-1.02, 8.76, 19.76], [-3.08, 10.71, 20.39], [-1.03, 12.65, 21.04], [-3.08, 8.12, 21.71], [-1.02, 10.06, 22.34], [-3.08, 11.98, 22.97], [-1.03, 7.5, 23.63], [-3.08, 9.4, 24.33], [1.03, 2.91, 2.42], [3.08, 1.01, 3.12], [1.02, 5.49, 3.78], [3.08, 3.57, 4.4], [1.02, 1.62, 5.04], [3.08, 6.16, 5.71], [1.02, 4.22, 6.36], [3.07, 2.27, 6.99], [1.02, 0.32, 7.64], [3.08, 4.86, 8.31], [1.01, 2.91, 8.94], [3.08, 0.99, 9.56], [1.03, 5.47, 10.21], [3.07, 3.57, 10.91], [1.02, 1.64, 11.52], [3.05, 6.1, 12.05], [3.03, 2.29, 13.37], [0.98, 4.35, 13.4], [3.07, 6.1, 14.7], [1.03, 1.64, 15.22], [3.07, 3.57, 15.83], [1.03, 5.47, 16.52], [3.09, 0.99, 17.18], [1.02, 2.91, 17.8], [3.08, 4.86, 18.44], [1.02, 0.32, 19.11], [3.07, 2.27, 19.76], [1.02, 4.21, 20.39], [3.08, 6.16, 21.04], [1.02, 1.62, 21.71], [3.08, 3.57, 22.34], [1.02, 5.49, 22.97], [3.08, 1.0, 23.63], [1.03, 2.91, 24.33], [1.03, 9.4, 2.42], [3.08, 7.5, 3.12], [1.03, 11.98, 3.78], [3.08, 10.06, 4.4], [1.03, 8.12, 5.04], [3.08, 12.65, 5.71], [1.03, 10.71, 6.36], [3.08, 8.76, 7.0], [1.02, 6.81, 7.64], [3.08, 11.35, 8.32], [1.03, 9.4, 8.94], [3.08, 7.48, 9.59], [1.02, 11.96, 10.22], [3.09, 10.07, 10.97], [1.02, 8.13, 11.52], [2.98, 12.65, 12.02], [3.01, 8.64, 13.37], [1.06, 10.84, 13.36], [2.99, 12.64, 14.72], [1.02, 8.13, 15.22], [3.09, 10.06, 15.78], [1.02, 11.96, 16.52], [3.08, 7.48, 17.16], [1.04, 9.4, 17.81], [3.08, 11.34, 18.43], [1.03, 6.81, 19.1], [3.08, 8.76, 19.75], [1.03, 10.7, 20.39], [3.08, 12.65, 21.04], [1.03, 8.12, 21.71], [3.08, 10.06, 22.34], [1.03, 11.98, 22.97], [3.08, 7.5, 23.63], [1.03, 9.4, 24.33], [5.13, 9.4, 2.42], [7.18, 7.5, 3.12], [5.13, 11.98, 3.78], [7.18, 10.06, 4.4], [5.13, 8.11, 5.04], [7.18, 12.65, 5.71], [5.13, 10.7, 6.36], [7.18, 8.76, 7.0], [5.13, 6.82, 7.65], [7.17, 11.35, 8.32], [5.13, 9.41, 8.97], [7.17, 7.48, 9.59], [5.13, 11.99, 10.24], [7.16, 10.07, 10.96], [5.13, 8.1, 11.59], [7.27, 12.64, 12.03], [7.25, 8.64, 13.37], [5.13, 10.49, 13.4], [7.27, 12.65, 14.72], [5.13, 8.09, 15.16], [7.16, 10.07, 15.78], [5.13, 11.99, 16.5], [7.18, 7.48, 17.16], [5.13, 9.4, 17.77], [7.17, 11.35, 18.43], [5.13, 6.81, 19.1], [7.18, 8.76, 19.75], [5.13, 10.7, 20.38], [7.18, 12.65, 21.03], [5.13, 8.11, 21.71], [7.18, 10.06, 22.34], [5.13, 11.98, 22.97], [7.18, 7.5, 23.64], [5.13, 9.4, 24.33], [-3.09, 6.36, 13.36]], "top_of_the_easiest_route_A": [[-3.08, 10.75, 0.0], [-1.03, 8.63, 0.0], [-3.08, 6.84, 1.32], [-1.03, 11.35, 1.8], [-1.03, 11.35, 24.95], [-3.08, 6.84, 25.42], [1.03, 4.26, 0.0], [3.08, 2.14, 0.0], [1.03, 0.36, 1.32], [3.08, 4.86, 1.8], [3.08, 4.86, 24.95], [1.03, 0.36, 25.42], [1.03, 10.75, 0.0], [3.08, 8.63, 0.0], [1.03, 6.84, 1.32], [3.08, 11.35, 1.8], [3.08, 11.35, 24.95], [1.03, 6.84, 25.42], [5.13, 10.75, 0.0], [7.18, 8.63, 0.0], [5.13, 6.84, 1.32], [7.18, 11.35, 1.8], [7.18, 11.35, 24.95], [5.13, 6.84, 25.42], [-3.07, 9.4, 2.42], [-1.02, 7.49, 3.11], [-3.06, 11.98, 3.77], [-1.01, 10.05, 4.4], [-3.06, 8.1, 5.05], [-1.0, 12.65, 5.69], [-3.05, 10.69, 6.34], [-1.0, 8.73, 6.98], [-3.04, 6.76, 7.65], [-0.99, 11.34, 8.28], [-3.0, 9.35, 8.9], [-0.98, 7.44, 9.61], [-3.04, 11.96, 10.13], [-1.04, 10.04, 10.93], [-3.04, 8.05, 11.58], [-1.13, 12.6, 12.04], [-1.02, 8.72, 13.37], [-3.01, 10.8, 13.6], [-1.01, 12.61, 14.71], [-3.14, 8.2, 15.21], [-1.02, 10.06, 15.83], [-3.12, 11.95, 16.48], [-1.07, 7.52, 17.21], [-3.12, 9.42, 17.82], [-1.05, 11.35, 18.43], [-3.12, 6.84, 19.14], [-1.05, 8.77, 19.78], [-3.1, 10.71, 20.4], [-1.05, 12.66, 21.04], [-3.1, 8.12, 21.72], [-1.04, 10.07, 22.36], [-3.09, 11.98, 22.97], [-1.03, 7.5, 23.64], [-3.09, 9.4, 24.33], [1.04, 2.91, 2.42], [3.09, 1.0, 3.12], [1.04, 5.48, 3.77], [3.1, 3.56, 4.4], [1.05, 1.61, 5.04], [3.1, 6.16, 5.69], [1.05, 4.2, 6.35], [3.11, 2.24, 7.0], [1.05, 0.3, 7.64], [3.11, 4.86, 8.26], [1.06, 2.9, 8.95], [3.1, 0.91, 9.57], [1.12, 5.52, 10.22], [3.22, 3.45, 10.74], [1.02, 1.54, 11.55], [3.38, 6.38, 12.02], [3.08, 2.15, 13.35], [0.59, 4.29, 13.97], [3.02, 6.18, 14.7], [1.0, 1.61, 15.2], [3.01, 3.59, 15.81], [0.95, 5.52, 16.54], [3.03, 1.01, 17.18], [0.97, 2.93, 17.79], [3.04, 4.86, 18.44], [0.99, 0.33, 19.11], [3.04, 2.28, 19.76], [1.0, 4.22, 20.39], [3.06, 6.16, 21.04], [1.0, 1.63, 21.71], [3.06, 3.57, 22.35], [1.01, 5.49, 22.97], [3.07, 1.01, 23.64], [1.02, 2.91, 24.33], [1.03, 9.4, 2.41], [3.09, 7.5, 3.11], [1.04, 11.98, 3.77], [3.09, 10.06, 4.39], [1.04, 8.1, 5.03], [3.1, 12.64, 5.71], [1.04, 10.69, 6.34], [3.1, 8.76, 6.97], [1.06, 6.8, 7.62], [3.09, 11.33, 8.31], [1.03, 9.39, 8.94], [3.12, 7.5, 9.52], [1.0, 11.94, 10.26], [3.07, 10.06, 10.9], [1.06, 8.12, 11.57], [3.09, 12.58, 12.05], [3.1, 8.83, 13.38], [1.0, 10.86, 13.36], [3.08, 12.61, 14.71], [1.01, 8.13, 15.18], [3.07, 10.07, 15.85], [1.02, 11.97, 16.52], [3.03, 7.47, 17.19], [1.01, 9.41, 17.81], [3.03, 11.36, 18.47], [0.99, 6.82, 19.12], [3.05, 8.76, 19.77], [1.0, 10.71, 20.4], [3.05, 12.67, 21.06], [1.01, 8.12, 21.72], [3.06, 10.06, 22.35], [1.01, 11.98, 22.98], [3.07, 7.5, 23.64], [1.02, 9.4, 24.33], [5.14, 9.4, 2.41], [7.19, 7.5, 3.11], [5.14, 11.98, 3.78], [7.21, 10.05, 4.39], [5.15, 8.12, 5.02], [7.21, 12.64, 5.71], [5.16, 10.7, 6.34], [7.22, 8.76, 6.98], [5.16, 6.82, 7.6], [7.24, 11.34, 8.32], [5.17, 9.42, 8.9], [7.21, 7.48, 9.56], [5.19, 11.92, 10.28], [7.29, 10.08, 10.95], [5.2, 8.28, 11.48], [7.27, 12.61, 12.09], [7.14, 8.63, 13.38], [5.19, 10.86, 13.35], [7.0, 12.72, 14.76], [5.08, 8.07, 15.2], [7.01, 10.05, 15.88], [5.05, 12.01, 16.59], [7.14, 7.46, 17.18], [5.08, 9.39, 17.83], [7.13, 11.36, 18.47], [5.1, 6.79, 19.1], [7.15, 8.76, 19.76], [5.1, 10.71, 20.41], [7.16, 12.66, 21.06], [5.11, 8.11, 21.71], [7.16, 10.06, 22.35], [5.12, 11.99, 22.98], [7.17, 7.5, 23.64], [5.13, 9.4, 24.33], [2.29, 4.47, 12.58]]}, "run_times": ["search for forms and paths on the learned potential PET-MAD, 20 runs (107 to 161 atoms): 2 to 342 s each on 8 vCPUs (AMD EPYC, AMD EPYC 9755, Intel Xeon).", "search for forms and paths on the learned potential PET-MAD, 2 runs (159 to 161 atoms): 1,769 to 8,793 s each on 16 vCPUs (AMD EPYC 9755).", "force constants on the learned potential PET-MAD, from which DFT's optimiser starts, 20 runs (159 to 161 atoms): 48 to 280 s each on 8 vCPUs (AMD EPYC 9755).", "r²SCAN relaxations of forms, paths and saddles in the DFT code, 24 runs (159 to 161 atoms): 16 to 189 s each on one H100.", "r²SCAN single point, with a search for lower electronic states, in the DFT code, 27 runs (107 to 161 atoms): 45 to 73 s each on one H100.", "PBEsol stresses of the perfect crystal, for its lattice, in the DFT code (1 atoms): 7 s on 16 vCPUs (AMD EPYC).", "PBEsol single point, with a search for lower electronic states, in the DFT code, 14 runs (107 to 161 atoms): 24 to 44 s each on one H100.", "RPBE stresses of the perfect crystal, for its lattice, in the DFT code (1 atoms): 5 s on 16 vCPUs (AMD EPYC).", "RPBE single point, with a search for lower electronic states, in the DFT code, 14 runs (107 to 161 atoms): 15 to 53 s each on one H100.", "PBEsol single point, with a search for lower electronic states, in the DFT code (160 atoms): 435 s on 32 vCPUs (Intel Xeon).", "RPBE single point, with a search for lower electronic states, in the DFT code (160 atoms): 443 s on 32 vCPUs (AMD EPYC).", "r²SCAN relaxations of forms, paths and saddles in the DFT code, 6 runs (107 to 109 atoms): 147 to 742 s each on 16 vCPUs (AMD EPYC 9755, Intel Xeon 6975P-C).", "PBEsol single point, with a search for lower electronic states, in the DFT code (108 atoms): 161 s on 16 vCPUs (AMD EPYC 9755).", "RPBE single point, with a search for lower electronic states, in the DFT code (108 atoms): 190 s on 16 vCPUs (AMD EPYC 9755)."]}